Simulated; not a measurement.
{"material": "P4/nmm BiOCl(001) on Fm-3m Au(100)", "what": "A dielectric film's permittivity, and the inverse capacitance of its ideal interface, calculated in r²SCAN+rVV10", "check_against_measurements": "The interface capacitance from this method failed its check against measurements, so it is only an ideal, abrupt interface's and shouldn't be taken for a real device's. On six measured capacitors it did worse than guessing, being about 60 m²/F too low for two of amorphous Al₂O₃, for which sapphire stood in, and from 7 too low to 9 too high for the others. The permittivities were far better than guessing, but also missed the bars that were set beforehand: the static one through a few crystals with soft modes, and the electronic one narrowly.", "cell": {"method": "Both lattices are from r²SCAN+rVV10 in VASP, and the electrode is strained to fit the film. This is the pair's smallest fit, whose faces needn't be those that would grow. The learned potential PET-MAD, with D3's dispersion, relaxed 32 placings and chose the endings and how the two lie. r²SCAN+rVV10 in our DFT code then relaxed the stack to 0.01 eV/Å, within any symmetry that it nearly had, and with the electrode's last 3 Å held where that potential left it. The DFT runs have no spin. It wasn't searched for unstable modes, and nothing tests whether the two would react.", "film": {"bulk_lattice_lengths_A": [3.893, 3.893, 7.352], "atoms": 150, "thickness_between_outer_atoms_A": 34.6, "plane_at_the_interface_before_relaxing": "5 Cl"}, "electrode": {"bulk_lattice_lengths_A": [4.112, 4.112, 4.112], "atoms": 45, "thickness_between_outer_atoms_A": 8.2, "plane_at_the_interface_before_relaxing": "9 Au", "strain_in_the_plane": "−0.2% and −0.2%"}, "shortest_distance_across": "2.89 Å, from the electrode's Au to the film's Cl"}, "with_frozen_ions": {"method": "r²SCAN+rVV10, with electrons and then holes drawn in by a charged sheet over the film. The ions are frozen.", "program": "our DFT code", "no_value": "The gate changed the filling of the film's own levels by more than our limit, which is 2% of the added carriers, with both electrons and holes. That says nothing of a real stack's leakage, since this functional's gaps are too narrow and the levels may belong to the film's cut faces."}, "bulk_crystal": {"method": "The dielectric response of the film's bulk crystal in r²SCAN+rVV10, along the film's normal, at 0 K and in a fixed cell", "program": "our DFT code", "known_error": "Against measurements, the electronic value was 5% too high on average (41 crystals). The static one was a median of 5% off (43), but up to 60% too high where a mode is soft, and over three times too high in rutile.", "pressure_at_this_lattice_GPa": -0.1, "static_permittivity": 11.8, "electronic_permittivity": 4.77}, "structure": {"about": "As relaxed above. The first 150 atoms are the film's.", "cell_in_the_plane_A": [[3.893, 7.786], [-7.786, 3.893]], "symbols": "Cl Bi O O Bi Cl Cl Bi O O Bi Cl Cl Bi O O Bi Cl Cl Bi O O Bi Cl Cl Bi O O Bi Cl Cl Bi O O Bi Cl Cl Bi O O Bi Cl Cl Bi O O Bi Cl Cl Bi O O Bi Cl Cl Bi O O Bi Cl Cl Bi O O Bi Cl Cl Bi O O Bi Cl Cl Bi O O Bi Cl Cl Bi O O Bi Cl Cl Bi O O Bi Cl Cl Bi O O Bi Cl Cl Bi O O Bi Cl Cl Bi O O Bi Cl Cl Bi O O Bi Cl Cl Bi O O Bi Cl Cl Bi O O Bi Cl Cl Bi O O Bi Cl Cl Bi O O Bi Cl Cl Bi O O Bi Cl Cl Bi O O Bi Cl Au Au Au Au Au Au Au Au Au Au Au Au Au Au Au Au Au Au Au Au Au Au Au Au Au Au Au Au Au Au Au Au Au Au Au Au Au Au Au Au Au Au Au Au Au", "positions_A": "-1.89 3.96 51.66; -3.84 5.90 50.29; -3.84 3.96 49.04; -1.89 5.90 49.04; -1.89 3.96 47.79; -3.84 5.90 46.46; -1.89 3.96 44.26; -3.84 5.90 42.93; -3.84 3.96 41.68; -1.89 5.90 41.68; -1.89 3.96 40.43; -3.84 5.90 39.10; -1.89 3.96 36.90; -3.84 5.90 35.57; -3.84 3.96 34.32; -1.89 5.90 34.32; -1.89 3.96 33.07; -3.84 5.90 31.74; -1.89 3.95 29.54; -3.84 5.90 28.22; -3.84 3.95 26.96; -1.89 5.90 26.96; -1.89 3.95 25.71; -3.84 5.90 24.38; -1.89 3.95 22.19; -3.84 5.90 20.86; -3.84 3.95 19.61; -1.89 5.90 19.61; -1.90 3.95 18.36; -3.83 5.90 17.02; -1.89 7.85 51.66; -3.84 9.80 50.29; -3.84 7.85 49.04; -1.89 9.80 49.04; -1.89 7.85 47.79; -3.84 9.80 46.46; -1.89 7.85 44.26; -3.84 9.80 42.93; -3.84 7.85 41.68; -1.89 9.80 41.68; -1.89 7.85 40.43; -3.84 9.80 39.10; -1.89 7.85 36.90; -3.84 9.80 35.57; -3.84 7.85 34.32; -1.89 9.80 34.32; -1.89 7.85 33.07; -3.84 9.80 31.74; -1.89 7.85 29.54; -3.84 9.79 28.22; -3.84 7.85 26.96; -1.89 9.79 26.96; -1.89 7.85 25.71; -3.84 9.79 24.38; -1.89 7.85 22.19; -3.84 9.79 20.86; -3.84 7.85 19.61; -1.90 9.79 19.61; -1.89 7.85 18.36; -3.84 9.81 17.02; -5.78 3.96 51.66; 0.06 2.01 50.29; 0.06 0.07 49.04; -5.78 5.90 49.04; -5.78 3.96 47.79; 0.06 2.01 46.46; -5.78 3.96 44.26; 0.06 2.01 42.93; 0.06 0.06 41.68; -5.78 5.90 41.68; -5.78 3.96 40.43; 0.06 2.01 39.10; -5.78 3.96 36.90; 0.06 2.01 35.57; 0.06 0.06 34.32; -5.78 5.90 34.32; -5.78 3.96 33.07; 0.05 2.01 31.74; -5.79 3.95 29.54; 0.05 2.01 28.22; 0.05 0.06 26.96; -5.79 5.90 26.96; -5.79 3.95 25.71; 0.05 2.01 24.38; -5.79 3.96 22.19; 0.05 2.01 20.86; 0.05 0.06 19.61; -5.78 5.90 19.61; -5.78 3.95 18.36; 0.06 2.01 17.02; 2.00 3.96 51.66; 0.06 5.90 50.29; 0.06 3.96 49.04; 2.00 5.90 49.04; 2.00 3.96 47.79; 0.06 5.90 46.46; 2.00 3.96 44.26; 0.06 5.90 42.93; 0.06 3.96 41.68; 2.00 5.90 41.68; 2.00 3.96 40.43; 0.06 5.90 39.10; 2.00 3.96 36.90; 0.06 5.90 35.57; 0.06 3.96 34.32; 2.00 5.90 34.32; 2.00 3.96 33.07; 0.05 5.90 31.74; 2.00 3.95 29.54; 0.05 5.90 28.22; 0.05 3.95 26.96; 2.00 5.90 26.96; 2.00 3.95 25.71; 0.05 5.90 24.38; 2.00 3.95 22.19; 0.05 5.90 20.86; 0.05 3.95 19.61; 2.00 5.90 19.61; -5.79 7.84 18.36; 0.05 5.90 17.02; 2.00 7.85 51.66; 0.06 9.80 50.29; 0.06 7.85 49.04; -1.89 2.01 49.04; 2.00 7.85 47.79; 0.06 9.80 46.46; 2.00 7.85 44.26; 0.06 9.80 42.93; 0.06 7.85 41.68; -1.89 2.01 41.68; 2.00 7.85 40.43; 0.06 9.80 39.10; 2.00 7.85 36.90; 0.06 9.80 35.57; 0.06 7.85 34.32; -1.89 2.01 34.32; 2.00 7.85 33.07; 0.05 9.80 31.74; 2.00 7.85 29.54; 0.05 9.79 28.22; 0.05 7.85 26.96; -1.89 2.01 26.96; 2.00 7.85 25.71; 0.05 9.79 24.38; 2.00 7.85 22.19; 0.05 9.79 20.86; 0.05 7.85 19.61; -1.89 2.01 19.61; 2.00 7.85 18.36; 0.04 9.79 17.02; -1.33 2.94 6.00; 0.62 3.58 8.05; -1.33 2.93 10.09; 0.61 3.58 12.14; -1.36 2.94 14.16; -0.03 5.53 6.00; 1.92 6.18 8.05; -0.03 5.53 10.09; 1.92 6.18 12.14; -0.03 5.52 14.15; 1.27 8.13 6.00; -0.68 0.99 8.05; 1.27 8.13 10.09; -0.68 0.99 12.13; 1.29 8.13 14.16; -6.52 5.53 6.00; -4.57 6.18 8.05; -6.52 5.53 10.09; -4.57 6.18 12.13; -6.49 5.52 14.15; -5.22 8.13 6.00; -3.27 8.77 8.05; -5.22 8.13 10.09; -3.28 8.78 12.13; -5.23 8.11 14.16; -3.92 10.72 6.00; -5.87 3.58 8.05; -3.92 10.72 10.09; -5.87 3.58 12.13; -3.93 10.74 14.16; -3.92 4.23 6.00; -1.98 4.88 8.05; -3.92 4.23 10.09; -1.98 4.89 12.14; -3.92 4.22 14.15; -2.62 6.83 6.00; -0.68 7.48 8.05; -2.63 6.83 10.09; -0.67 7.47 12.14; -2.62 6.85 14.16; -1.33 9.42 6.00; -3.27 2.29 8.05; -1.33 9.42 10.09; -3.28 2.28 12.12; -1.33 9.41 14.15"}, "run_times": ["structure search with the learned potential PET-MAD and D3 (195 atoms): 381 s on 16 vCPUs (Intel Xeon).", "r²SCAN+rVV10 relaxation of the stack in our DFT code (195 atoms): 495 s on 32 vCPUs (AMD EPYC).", "r²SCAN+rVV10 gating of the stack with frozen ions in our DFT code, 2 runs (195 atoms): 928 to 994 s each on 32 vCPUs (AMD EPYC).", "r²SCAN+rVV10 dielectric response of the bulk crystal in our DFT code (6 atoms): 39 s on 16 vCPUs (AMD EPYC)."]}